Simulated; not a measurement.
{"formula": "Ce2PaUN4", "space_group": "P2/m", "property": "relaxed structure and formation energy", "method": {"name": "r²SCAN", "program": "dft", "known_error": "On compounds of Pa to Cm in our tests, with or without rVV10, it missed over 50 measured formation enthalpies by 0.07 to 0.08 eV per atom and 147 volumes by 2.2% on average. Its competing phases and elements may have used any of our builds. Put on one zero, their energies agreed within 0.13 meV per atom in nine of ten, but about one magnetic run in fifty ended in another state."}, "notes": ["A learned potential took the relaxation's first steps, and DFT finished it. No distortion of lower symmetry was looked for, except any that an order of spins or orbitals brings, so the crystal may be unstable against one.", "The values with spin–orbit coupling rest on a further run, with no atom moved and the spins started along c. All the others leave it out. With Pa to Cm we haven't tested the coupling's effect on the formation energy against measurement, and it can differ much between functionals and between programs.", "The hull is built from a list of measured and predicted phases of these elements, in the same method. Most of those were relaxed by a learned potential and then loosely by DFT, which in a few left the potential's cell as it was.", "In our tests the cohesive energies of Th to Cm missed by up to 1 eV per atom.", "The states at the Fermi level are averaged over about 0.1 eV.", "A label such as Ce1 counts that element's sites, in the structure's order.", "The formation energy is relative to fcc Ce, tetragonal Pa, α-U and N₂ molecules.", "Our list of phases has no other structure of this formula, so none was compared.", "Few compounds of Pa have been made, so a missing competing phase is likelier than usual.", "r²SCAN leaves the 4f electron of trivalent Ce at the Fermi level, which can make an insulator a metal. A partly filled 4f shell has several states in r²SCAN, and a calculation can end in one that is up to 0.1 eV per atom above the lowest.", "A partly filled 5f shell has several states in r²SCAN, and a calculation can end in one that is up to 0.1 eV per atom above the lowest, with another gap and another ranking of the magnetic orders. In our tests, r²SCAN's volumes for metals with moments on uranium ran from 4% too small to 7% too large. In our tests against measurement, r²SCAN bound U₂N₃ too strongly, by 0.12 to 0.15 eV per atom, though it had UN's formation energy right.", "The moments on uranium are the spins alone, without the orbital moment, which opposes the spin and is usually as large or larger. The real moments on uranium, and their order, may be quite different, and in many such metals they vanish.", "Protactinium and uranium have no stable isotopes, so this crystal is radioactive.", "DFT can miss strong correlation in the 5f bands of protactinium and uranium, so the real states at the Fermi level may be quite different.", "r²SCAN can give a metal moments that are too large, or that the real one lacks, and can choose the wrong order.", "The moment on Ce is the spin alone, without the orbital moment, which opposes the spin and is usually larger."], "caution": "Some of these results are doubtful; see the notes after them.", "values": {"formation_energy_eV_per_atom": -1.702, "energy_above_hull_meV_per_atom": 8, "cohesive_energy_eV_per_atom": 6.57, "band_gap_eV": 0.0, "states_at_fermi_level_per_eV_per_atom": 0.5, "unenhanced_sommerfeld_coefficient_mJ_per_K2_per_mol_of_atoms": 1.19, "density_g_per_cm3": 10.66, "volume_Å3_per_atom": 15.69, "magnetic_order": "antiferromagnetic", "kind_of_order_is_decided_in_this_method": false, "net_moment_μB_per_formula_unit": 0.0, "formation_energy_with_spin_orbit_eV_per_atom": -1.726, "band_gap_with_spin_orbit_eV": 0.0, "states_at_fermi_level_with_spin_orbit_per_eV_per_atom": 0.59, "dimensions_of_bonding": 3, "is_polar": false, "nearest_neighbours_Å": {"Pa–N": 2.4, "U–N": 2.41, "Ce–N": 2.59}, "neighbours": {"Ce1": "6 N (2 at 2.59 and 4 at 2.61 Å), 6 Ce at 3.54 Å, 2 U at 3.54 Å and 4 Pa at 3.55 Å [CeN₆ octahedron, angles 85 to 95°]", "Ce2": "6 N at 2.61 Å, 6 Ce at 3.54 Å, 2 Pa at 3.54 Å and 4 U at 3.55 Å [CeN₆ octahedron, angles 85 to 95°]", "Pa": "6 N at 2.40 Å, 4 U at 3.54 Å, 6 Ce (2 at 3.54 and 4 at 3.55 Å) and 2 Pa at 3.54 Å [PaN₆ octahedron, angles 85 to 95°]", "U": "6 N (4 at 2.41 and 2 at 2.42 Å), 4 Pa at 3.54 Å, 6 Ce (2 at 3.54 and 4 at 3.55 Å) and 2 U at 3.54 Å [UN₆ octahedron, angles 85 to 95°]", "N1": "2 Pa at 2.40 Å, 1 U at 2.42 Å and 3 Ce (1 at 2.59 and 2 at 2.61 Å)", "N2": "1 Pa at 2.40 Å, 2 U at 2.41 Å and 3 Ce at 2.61 Å"}, "lowest_mixture_of_other_formulas": [{"formula": "Ce2PaN3", "space_group": "Fddd", "share_of_atoms": 0.75, "formation_energy_eV_per_atom": -1.775, "structure_is_by_analogy": true}, {"formula": "UN", "space_group": "R-3m", "share_of_atoms": 0.25, "formation_energy_eV_per_atom": -1.516, "structure_is_from": "the Materials Project"}], "energy_above_that_mixture_meV_per_atom": 8}, "structure": {"cell": {"a": 6.143, "b": 3.542, "c": 6.121, "beta": 109.55}, "sites": [["Ce", "1a", 0, 0, 0], ["Ce", "1f", 0, 0.5, 0.5], ["Pa", "1e", 0.5, 0.5, 0], ["U", "1g", 0.5, 0, 0.5], ["N", "2m", 0.2792, 0, 0.7624], ["N", "2n", 0.2805, 0.5, 0.2598]], "relaxed_in": "r²SCAN", "before_relaxation": {"source": "a calculated one from the Alexandria database", "space_group": "P2/m", "cell": {"a": 6.08, "b": 3.521, "c": 6.094, "beta": 109.43}, "sites": [["Ce", "1a", 0, 0, 0], ["Ce", "1f", 0, 0.5, 0.5], ["Pa", "1e", 0.5, 0.5, 0], ["U", "1g", 0.5, 0, 0.5], ["N", "2m", 0.2767, 0, 0.7523], ["N", "2n", 0.2792, 0.5, 0.265]]}}, "notes_on_the_results": {"notes": ["Through its 6 N, Ce1 shares edges with 6 Ce, 4 Pa and 2 U, and corners with 6 U. Through its 6 N, Ce2 shares edges with 6 Ce, 2 Pa and 4 U, and corners with 6 Pa. Through its 6 N, Pa shares edges with 6 Ce, 2 Pa and 4 U, and corners with 6 Ce. Through its 6 N, U shares edges with 6 Ce, 4 Pa and 2 U, and corners with 6 Ce.", "The magnetic order is undecided, since the lowest states are too close to rank with confidence.", "In its magnetic order, a distortion strains the crystal by up to 0.3% and shifts atoms by up to 0.03 Å, which is averaged out in the structure that is given. Before that averaging, U has 6 N (2 at 2.38, 2 at 2.42 and 2 at 2.44 Å); Ce1 has 6 N (4 at 2.59 and 2 at 2.62 Å)."]}, "run_times": {"relaxation_and_ground_state": ["The learned potential PET-OMat, first guess at the structure, which DFT may not use (8 atoms): 13 s on 4 vCPUs (AMD EPYC).", "r²SCAN single point (8 atoms, 80 k-points, spin-polarised): 86 s on 4 vCPUs (Intel Xeon).", "r²SCAN single point, 3 runs (16 atoms, 196 k-points, spin-polarised, light settings): 2.8 to 4.2 min each on 16 vCPUs (Intel Xeon), summing to 11 min.", "r²SCAN relaxation, 3 runs (spin-polarised): from 5.1 min (8 atoms, 324 k-points, 7 steps) to 36 min (16 atoms, 384 k-points, 6 steps) on 16 vCPUs (Intel Xeon), summing to 65 min.", "r²SCAN relaxation (16 atoms, 144 k-points, spin-polarised, 8 steps): 12 min on 32 vCPUs (Intel Xeon).", "r²SCAN single point (8 atoms, 336 k-points, light settings): 29 s on 4 vCPUs (Intel Xeon).", "r²SCAN single point, 27 runs (spin-polarised): from 10 s (8 atoms, 336 k-points, light settings) to 2.8 min (16 atoms, 384 k-points) on 16 vCPUs, summing to 21 min.", "r²SCAN relaxation, with its SCF unconverged (16 atoms, 144 k-points, spin-polarised): 3.0 min on 16 vCPUs (Intel Xeon).", "r²SCAN single point with band energies, 2 runs (16 atoms, 384 k-points, bands at 252 k-points, spin-polarised): 1.7 to 2.1 min each on 16 vCPUs (Intel Xeon).", "r²SCAN single point with density of states (16 atoms, 4×4×4 k-mesh, 8×8×8 k-mesh for the density of states, spin-polarised): 26 s on 16 vCPUs (AMD EPYC).", "r²SCAN+SOC single point with density of states (16 atoms, 4×4×4 k-mesh, 8×8×8 k-mesh for the density of states): 94 s on 16 vCPUs (AMD EPYC).", "Together these used 35 vCPU-hours."]}}